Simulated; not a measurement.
{"formula": "SnP3O9", "space_group": "P-6c2", "property": "lattice thermal conductivity", "of": {"temperature_K": 300}, "method": {"name": "harmonic phonons by finite displacements in r²SCAN", "program": "Our DFT code for the forces and phonopy 4.13 for the interpolation, with our own scripts for the force constants and sums", "known_error": "In our tests of r²SCAN, 11 of 136 crystals with a measured structure had an imaginary mode, and in 7 crystals whose lowest mode was at 20i to 73i cm⁻¹, VASP's lay within 9 cm⁻¹ of it."}, "notes": ["Its magnetic state has less symmetry than its space group, as has any distortion that comes with it, which can split modes, and where it makes two kinds of one named point, the softer is listed.", "The values leave out spin–orbit coupling.", "The remaining notes are on the crystal's structure and ground state.", "r²SCAN can choose the wrong magnetic order, or give one to a crystal that really has none."], "caution": "Some of these results are doubtful; see the notes after them.", "structure": {"cell": {"a": 6.765, "c": 10.203}, "sites": [["Sn", "2a", 0, 0, 0], ["P", "6k", 0.1085, 0.3925, 0.25], ["O", "6k", 0.1021, 0.6247, 0.25], ["O", "12l", 0.2638, -0.0049, 0.1251]], "relaxed_in": "r²SCAN", "starting_structure": "a calculated one from the Materials Project"}, "values": {"conductivity_W_per_m_K": null}, "ground_state": {"method": "r²SCAN", "program": "our DFT code", "energy_above_hull_meV_per_atom": 94, "magnetic_order": "antiferromagnetic"}, "notes_on_the_results": {"notes": ["No conductivity was calculated, since the Boltzmann equation needs every phonon to be real.", "There are imaginary modes at 5 of the 6 wavevectors that were calculated. The lowest calculated mode is 139i cm⁻¹ at Γ. It has 75% of its kinetic energy on O and 25% on P, and moves the atoms mostly along c. O moves furthest. So the crystal would distort at 0 K, unless zero-point motion prevents it. Heat can make such a structure stable, which harmonic phonons can't show.", "The remaining notes are on the crystal's structure and ground state.", "Another structure of this formula, one from the Materials Project in space group P312, lies 61 meV per atom below the crystal.", "Where a spin is spread over several atoms, as here, the gap in r²SCAN was typically about half of HSE06's in our tests.", "By the formula's charges, its Sn has a partly filled s shell, so in the real crystal those ions may split into two valences, and have no moments. In our tests the lowest forms of BaBiO₃, SrBiO₃ and BiO₂ had two Bi sites and no moments."]}, "run_times": {"this_property": ["Our DFT code, r²SCAN single point, 194 runs (spin-polarised): from 28 s (52 atoms, 64 k-points) to 6.8 min (104 atoms, 32 k-points) on 16 vCPUs, summing to 4.5 h.", "Our DFT code, PBEsol single point (52 atoms, 12 k-points, spin-polarised): 16 s on 4 vCPUs (AMD EPYC).", "Our DFT code, PBEsol single point, 3 runs: from 10 s (26 atoms, 240 k-points) to 31 s (52 atoms, 120 k-points, spin-polarised) on 16 vCPUs (AMD EPYC), summing to 56 s.", "Our DFT code, PBEsol relaxation (52 atoms, 24 k-points, spin-polarised, 5 steps): 14 s on 16 vCPUs (AMD EPYC).", "Our DFT code, PBEsol single point with band energies (26 atoms, 120 k-points, bands at 123 k-points): 17 s on 16 vCPUs (AMD EPYC).", "phonopy, phonon spectrum and thermal properties from given force constants (26 atoms): 3 s on 4 vCPUs (Intel Xeon).", "phonopy, phonon density of states from given force constants (26 atoms): 2 s on 4 vCPUs (Intel Xeon).", "Together these used 72 vCPU-hours."]}}